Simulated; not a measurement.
{"formula": "TaNbIr2Ge2", "space_group": "Pm", "property": "refractive index and optical absorption", "method": {"name": "r²SCAN by independent particles, moved to HSE06's gap, without excitons, local fields, phonons or spin–orbit coupling", "program": "dft", "known_error": "In our tests on 54 crystals with direct gaps over 1.2 eV, it missed the refractive index measured below the gap by 3% on average, while Abbe numbers were about a quarter too high, and absorption near the edge was often only half the measured."}, "notes": ["If p, d or f levels of Ir form a band edge, spin–orbit coupling mixes them, which can brighten a weak or forbidden transition, though not one that parity forbids.", "The onsets share the error of HSE06's gap. In our tests on nine compounds of Pd, Pt or Ir without moments, none an oxide, fluoride or chloride, HSE06 missed the measured gap by 0.3 eV on average, either way.", "Coordinates of k are in the reciprocal axes of the conventional cell.", "The remaining notes are on the crystal's structure and ground state.", "In an intermetallic compound, boride, carbide or silicide of a transition metal, the gap in r²SCAN can be too wide as well as too narrow."], "caution": "Some of these results are doubtful; see the notes after them.", "structure": {"cell": {"a": 8.464, "b": 4.232, "c": 12.697, "beta": 109.47}, "sites": [["Ta", "1a", 0, 0, 0], ["Ta", "1a", 0.2501, 0, 0.5], ["Ta", "1a", 0.5001, 0, 0], ["Ta", "1b", 0.125, 0.5, 0.75], ["Nb", "1a", 0.75, 0, 0.5], ["Nb", "1b", 0.3751, 0.5, 0.25], ["Nb", "1b", 0.6251, 0.5, 0.75], ["Nb", "1b", 0.8751, 0.5, 0.25], ["Ir", "1a", 0.1876, 0, 0.8751], ["Ir", "1a", 0.4371, 0, 0.3751], ["Ir", "1a", 0.6878, 0, 0.8754], ["Ir", "1a", 0.9382, 0, 0.3753], ["Ir", "1b", 0.0623, 0.5, 0.1246], ["Ir", "1b", 0.312, 0.5, 0.6249], ["Ir", "1b", 0.5623, 0.5, 0.1244], ["Ir", "1b", 0.8132, 0.5, 0.6252], ["Ge", "1a", 0.1251, 0, 0.2501], ["Ge", "1a", 0.3749, 0, 0.75], ["Ge", "1a", 0.625, 0, 0.2498], ["Ge", "1a", 0.8753, 0, 0.75], ["Ge", "1b", 0.0004, 0.5, 0.5002], ["Ge", "1b", 0.25, 0.5, 0], ["Ge", "1b", 0.4997, 0.5, 0.4999], ["Ge", "1b", 0.7501, 0.5, 0]], "relaxed_in": "r²SCAN", "starting_structure": "a calculated one from the Open Quantum Materials Database"}, "values": {"refractive_index_at_long_wavelengths": 4.01, "electronic_permittivity": 16.1, "refractive_index_at_589_nm": 4.89, "refractive_index_at_589_nm_by_polarisation": {"at 5° from a": 4.88, "along b": 4.89, "nearly perpendicular to the ab plane": 4.91}, "birefringence_at_long_wavelengths": 0.002, "birefringence_at_589_nm": 0.029, "abbe_number": null, "onset_of_direct_absorption_at_1_per_μm_eV": 2.16, "onset_above_band_gap_eV": 0.77, "onset_of_direct_absorption_at_10_per_μm_eV": 2.46, "direct_absorption_at_589_nm_per_μm": 0.31, "efficiency_of_an_ideal_solar_cell_0.5_μm_thick_by_direct_absorption_percent": 12.3}, "ground_state": {"method": "r²SCAN", "program": "dft", "energy_above_hull_meV_per_atom": 0, "magnetic_order": "none"}, "notes_on_the_results": {"notes": ["Every transition is moved up by 0.46 eV, which makes the least direct gap 1.53 eV, as in HSE06. The band gap in HSE06 is 1.39 eV, and without phonons nothing is absorbed between the two.", "The transition across r²SCAN's least direct gap, at the zone-boundary point k = (0, 0.5, 0.5), is weak: its Kane energy 2|p|²/m is 0.02 eV, as a mean over polarisations. That is summed over the 2 transitions within about 0.03 eV of the lowest. The first transition at that point whose mean Kane energy is 1 eV or more lies 0.59 eV higher.", "Direct absorption that is under 1 per μm, but can still matter in a thick piece, begins at the least direct gap of 1.53 eV.", "The polarisations' onsets lie close together: their spread, from where one reaches 1 per μm to where all do, is 0.05 eV.", "Up to 9 eV, the mean ε₂, smoothed by 0.1 eV, has peaks of 25 at 3.3 eV, 24 at 4.0 eV and 19 at 5.7 eV.", "Light of 589 nm lies above the direct gap, so the index there is the real part of a complex one, which we haven't tested and which can change fast with the wavelength. The mean index rises by 1.1652 from 656 to 486 nm, for an Abbe number of 3.3, which doesn't count, since the crystal absorbs at or near those wavelengths.", "Sunlight (AM1.5G) offers 33.2 mA/cm² above the band gap of 1.39 eV, of which a film 500 nm thick on a mirror, with no reflection at its front, absorbs 12.5 by direct transitions. With only the radiative loss of a perfect absorber with that gap, a film's efficiency would be 12.3%."]}, "run_times": {"this_property": ["HSE06 single point with band energies (24 atoms, 50 k-points, bands at 7 k-points): 86 s on 32 vCPUs (AMD EPYC).", "r²SCAN single point with independent-particle optics (24 atoms, 72 k-points, 341 bands, k·p interpolation between the k-points): 2.9 min on 16 vCPUs (AMD EPYC).", "r²SCAN single point with independent-particle optics (24 atoms, 72 k-points, 1 k-point for the optics, 113 empty bands): 54 s on 16 vCPUs (AMD EPYC).", "Together these used 1.8 vCPU-hours."]}}